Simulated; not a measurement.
{"formula": "BaRuGaP", "space_group": "P4/nmm", "property": "Mössbauer parameters", "of": {"nucleus": "99Ru"}, "method": {"name": "r²SCAN", "program": "dft", "known_error": "In our tests its isomer shifts missed 11 measured ones by 0.06 mm/s on average, of a range of 1.9."}, "notes": ["The parameters are for atoms at rest. Velocities are for the γ ray of 89.4 keV. The coupling is eQVzz, for the excited level's tabulated quadrupole moment Q of +231 mb (Stone, IAEA, INDC(NDS)-0833, 2021).", "The isomer shift is against Ru metal, from the density at the nucleus by a straight line that is fitted to the measured shifts of 11 sites. Four of those are complex ions, which we calculated in salts of our own choice. We haven't compared this nucleus's calculated couplings with measured ones."], "values": {"sites": {"Ru": {"isomer_shift_mm_per_s": -0.36, "quadrupole_coupling_mm_per_s": 0.47, "Vzz_1e21_V_per_m2": 6.01, "asymmetry": 0, "Vzz_axis": "along c"}}}, "structure": {"origin_choice": 2, "cell": {"a": 3.998, "c": 12.065}, "sites": [["Ba", "2c", 0.25, 0.25, 0.2438], ["Ru", "2a", 0.75, 0.25, 0], ["Ga", "2b", 0.75, 0.25, 0.5], ["P", "2c", 0.25, 0.25, 0.903]], "relaxed_in": "r²SCAN", "starting_structure": "a calculated one from the Alexandria database"}, "ground_state": {"method": "r²SCAN", "program": "dft", "energy_above_hull_meV_per_atom": 123, "magnetic_order": "none"}, "notes_on_the_results": {"notes": ["By Löwdin's projections, Ru's d orbitals hold 7.50 electrons, and dxy + dx²−y² − (dxz + dyz)/2 − dz² is −0.24, with z along the axis of Vzz. These counts move charge from anions to cations, so they compare only between sites with like neighbours, and to about 0.03 electron. A positive imbalance makes Vzz more positive, but uneven p orbitals, which aren't counted, often outweigh it."]}, "run_times": {"this_property": ["r²SCAN single point with electric field gradients (8 atoms, 2,048 k-points): 15 s on 16 vCPUs (AMD EPYC).", "r²SCAN single point with electric field gradients (8 atoms, 968 k-points): 26 s on 4 vCPUs (Intel Xeon).", "r²SCAN single point (8 atoms, 432 k-points): 19 s on 4 vCPUs (Intel Xeon).", "Together these used 7.0 vCPU-minutes."]}}